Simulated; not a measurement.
{"formula": "YAu3Zn3", "space_group": "R-3", "property": "Bader charges", "method": {"name": "r²SCAN, with Bader's analysis of the density", "program": "our DFT code", "known_error": "In our tests on over 100 crystals, our DFT code's and VASP's mean charges of an element differed by 0.01 e in the median, and by about 0.3 e at most, in perchlorates, where our DFT code's match a calculation with all the electrons."}, "notes": ["A Bader charge is not an oxidation state: in a salt it's usually smaller, and in an alloy it also counts how the atoms share the space.", "Our own script averages the atoms' charges, and gives any maximum of the density on a bond between two like atoms of a non-metal or metalloid to those atoms.", "Electrons between the atoms, as in an electride, count as an atom's unless the density has a maximum there.", "The values leave out spin–orbit coupling."], "structure": {"cell": {"a": 6.94, "c": 18.625}, "sites": [["Y", "6c", 0, 0, 0.1616], ["Au", "18f", 0.0036, 0.243, 0.5691], ["Zn", "18f", 0.0196, 0.4176, 0.374]], "relaxed_in": "r²SCAN", "starting_structure": "a calculated one from the Alexandria database"}, "values": {"mean_charges_e": {"Y": 1.79, "Au": -0.9, "Zn": 0.31}, "mean_basin_volumes_Å3": {"Y": 14.8, "Au": 23.1, "Zn": 15.1}}, "ground_state": {"method": "r²SCAN", "program": "our DFT code", "energy_above_hull_meV_per_atom": 74, "magnetic_order": "none"}, "run_times": {"this_property": ["Our DFT code, r²SCAN single point with Bader charges (14 atoms, 7×7×7 k-mesh): 9 s on 16 vCPUs (AMD EPYC)."]}}